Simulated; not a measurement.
{"formula": "Rb2Li2GeS4", "space_group": "C2/c", "property": "relaxed structure and formation energy", "method": {"name": "r²SCAN+rVV10", "program": "dft"}, "notes": ["A learned potential took the relaxation's first steps, and DFT finished it. No distortion of lower symmetry was looked for, except any that an order of spins or orbitals brings, so the crystal may be unstable against one.", "The hull is built from a list of measured and predicted phases of these elements, in the same method. Most of those were relaxed by a learned potential and then loosely by DFT, which in a few left the potential's cell as it was.", "A label such as Rb1 counts that element's sites, in the structure's order.", "The formation energy is relative to bcc Rb, bcc Li, diamond Ge and orthorhombic S₈.", "Our list of phases has no other structure of this formula, so none was compared.", "The gap in r²SCAN+rVV10 is typically 20 to 30% too narrow, by our tests."], "structure": {"cell": {"a": 7.308, "b": 22.688, "c": 5.811, "beta": 113.42}, "sites": [["Rb", "4e", 0, 0.063, 0.25], ["Rb", "4e", 0, 0.8034, 0.25], ["Li", "4e", 0, 0.3674, 0.25], ["Li", "4e", 0, 0.4942, 0.25], ["Ge", "4e", 0, 0.6255, 0.25], ["S", "8f", 0.1887, 0.4345, 0.0716], ["S", "8f", 0.1971, 0.3216, 0.6332]], "relaxed_in": "r²SCAN+rVV10", "before_relaxation": {"source": "a guess, made by putting other elements into another crystal's structure, and relaxing or resizing it with learned potentials", "space_group": "C2/c", "cell": {"a": 7.446, "b": 23.086, "c": 5.835, "beta": 113.55}, "sites": [["Rb", "4e", 0, 0.0635, 0.25], ["Rb", "4e", 0, 0.8009, 0.25], ["Li", "4e", 0, 0.3692, 0.25], ["Li", "4e", 0, 0.494, 0.25], ["Ge", "4e", 0, 0.6236, 0.25], ["S", "8f", 0.1858, 0.4351, 0.0716], ["S", "8f", 0.1939, 0.3242, 0.634]]}}, "values": {"formation_energy_eV_per_atom": -1.273, "energy_above_hull_meV_per_atom": 0, "cohesive_energy_eV_per_atom": 3.64, "band_gap_eV": 3.12, "gap_is_direct": true, "least_direct_gap_eV": 3.12, "density_g_per_cm3": 2.9, "volume_Å3_per_atom": 24.56, "magnetic_order": "none", "dimensions_of_bonding": 3, "is_polar": false, "nearest_neighbours_Å": {"Ge–S": 2.18, "Li–S": 2.36, "Rb–S": 3.32}, "neighbours": {"Rb1 and Rb2": "8 S at 3.32 to 3.73 Å", "Li1 and Li2": "4 S at 2.36 to 2.54 Å [LiS₄ tetrahedron, angles 96 to 128°]", "Ge": "4 S (2 at 2.18 and 2 at 2.28 Å) [GeS₄ tetrahedron, angles 107 to 113°]", "S1": "1 Ge at 2.28 Å, 3 Li (2 at 2.44 and 1 at 2.54 Å) and 4 Rb at 3.47 to 3.69 Å", "S2": "1 Ge at 2.18 Å, 1 Li at 2.36 Å and 4 Rb at 3.32 to 3.73 Å"}, "shortest_distances_of_other_pairs_Å": {"Li–Li": 2.88, "Li–Ge": 2.91, "Rb–Li": 3.88, "Rb–Ge": 3.92}, "lowest_mixture_of_other_formulas": [{"formula": "Rb2GeS3", "space_group": "C2/m", "share_of_atoms": 0.667, "formation_energy_eV_per_atom": -1.125, "structure_is_from": "the Materials Project"}, {"formula": "Li2S", "space_group": "Fm-3m", "share_of_atoms": 0.333, "formation_energy_eV_per_atom": -1.511, "structure_is_from": "the Materials Project"}], "energy_above_that_mixture_meV_per_atom": -19}, "notes_on_the_results": {"notes": ["Through its 4 S, Li1 shares edges with 1 Li and 2 Ge, and corners with 2 Li (Li–S–Li 118°). Through its 4 S, Li2 shares edges with 3 Li and 1 Ge, and corners with 2 Li (Li–S–Li 118°) and 2 Ge. Through its 4 S, Ge shares edges with 3 Li, and corners with 2 Li. That count leaves out Rb.", "The relaxed crystal is itself among the listed phases, one built by analogy with a form of Rb₂Ag₂GeS₄.", "No moments survive from a start with parallel spins.", "The band gap is direct, at Γ. The valence bands are as high at the zone-boundary point k = (0, 1, 0), to within 0.01 eV. Here k is in the reciprocal axes of the conventional cell."], "on_the_method": {"known_error": "On compounds with a large volume per atom in our tests, it missed measured formation enthalpies by 0.06 eV per atom and volumes by 1.7% on average. Its competing phases and elements may have used any of our builds. Put on one zero, their energies agreed within 0.13 meV per atom in nine of ten, but about one magnetic run in fifty ended in another state."}}, "run_times": {"relaxation_and_ground_state": ["The learned potential PET-MAD, first guess at the structure, which DFT may not use (18 atoms): 13 s on 4 vCPUs (AMD EPYC).", "r²SCAN+rVV10 single point, 2 runs (18 atoms): 11 s (105 k-points) and 12 s (24 k-points, spin-polarised) on 16 vCPUs (Intel Xeon).", "r²SCAN+rVV10 relaxation (18 atoms, 24 k-points, 6 steps): 15 s on 16 vCPUs (Intel Xeon).", "r²SCAN+rVV10 single point with band energies, 2 runs (18 atoms, 32 k-points): 7 s (bands at 11 k-points) and 23 s (bands at 61 k-points) on 16 vCPUs (Intel Xeon).", "Together these used 19 vCPU-minutes."]}}